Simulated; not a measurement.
{"formula": "Gd2AgAl3", "space_group": "R-3m", "property": "electric field gradients and quadrupole couplings", "method": {"name": "r²SCAN", "program": "dft", "known_error": "In our tests on 74 crystals, none a known magnet or with a U, 83 quadrupole couplings lay typically 10% from the measured ones, but small ones can be far off, and in four salts with nearly degenerate d orbitals Fe's Mössbauer splittings were mostly 1.6 to 3 times too large."}, "notes": ["The gradients are for atoms at rest. Vzz is the tensor's principal value of largest size. A coupling is the size of eQVzz/h, for the isotope's tabulated quadrupole moment Q (Stone, IAEA, INDC(NDS)-0833, 2021).", "Spin–orbit coupling is left out, which can move the gradients at and beside Gd. In our tests it moved some heavy elements' by next to nothing, and Bi's in Bi₂Se₃ by over half.", "The gradient at Gd is less sure than the known error says: in our tests on three metals, Gd's was 0.4 to 1.6 times the measured one.", "The gradients are those of the magnetic state, whose order, uneven filling of the orbitals or slight distortion can give a site a gradient or an asymmetry that the structure's symmetry forbids. Where it makes a site's atoms differ, the largest is given. An NQR line leaves out the hyperfine field of that order, which would split it.", "The remaining notes are on the crystal's structure and ground state.", "r²SCAN can choose the wrong magnetic order in a metal."], "caution": "Some of these results are doubtful; see the notes after them.", "structure": {"cell": {"a": 5.622, "c": 13.505}, "sites": [["Gd", "6c", 0, 0, 0.3774], ["Ag", "3a", 0, 0, 0], ["Al", "9d", 0.5, 0, 0.5]], "relaxed_in": "r²SCAN", "starting_structure": "a guess, made by putting other elements into another crystal's structure, and relaxing or resizing it with learned potentials"}, "values": {"sites": {"Gd": {"Vzz_1e21_V_per_m2": 7.43, "asymmetry": 0.0, "isotope": "155Gd", "quadrupole_coupling_size_MHz": 228, "highest_NQR_line_MHz": 114}, "Ag": {"Vzz_1e21_V_per_m2": 1.78, "asymmetry": 0.0}, "Al": {"Vzz_1e21_V_per_m2": 1.46, "asymmetry": 0.14, "Vzz_axis": "at 39° to its shortest bond (to Ag)", "isotope": "27Al", "quadrupole_coupling_size_MHz": 5.16, "highest_NQR_line_MHz": 1.54}}}, "ground_state": {"method": "r²SCAN", "program": "dft", "energy_above_hull_meV_per_atom": 0, "magnetic_order": "antiferromagnetic"}, "notes_on_the_results": {"notes": ["Among the atoms of Al, Vzz lies along 3 different directions.", "By Löwdin's projections, Al's p orbital along the axis of Vzz holds 0.70 electrons, and the two across it 0.85 each on average. These counts move charge from anions to cations, so they compare only between sites with like neighbours, and to about 0.03 electron. In our tests an imbalance of under 0.2 electron followed the gradient poorly.", "At Gd and Ag, a coarser mesh of k-points may change the gradient by up to a quarter, or by 0.04 × 10²¹ V/m² where it is small."]}, "run_times": {"this_property": ["r²SCAN single point with electric field gradients, 2 runs (12 atoms, spin-polarised): 25 s (392 k-points) and 47 s (864 k-points) on 16 vCPUs (Intel Xeon).", "r²SCAN single point (12 atoms, 392 k-points, spin-polarised): 46 s on 16 vCPUs (Intel Xeon).", "Together these used 31 vCPU-minutes."]}}